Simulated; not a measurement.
{"formula": "C26H32N2NiO2S4", "space_group": "P-1", "property": "band gap under pressure", "method": {"name": "r²SCAN+rVV10, from cells of slightly less and more volume with the shape and atoms relaxed, at 0 K", "program": "dft", "known_error": "In our tests of r²SCAN on nine mostly stiff crystals without moments, the gap's dE/d ln V was on average 1.0 eV from the measured one and its dE/dP 7 meV per GPa, though a soft crystal's error per GPa can be many times that."}, "notes": ["Its molecules, chains or layers are only weakly bound to one another, so the modulus, and any slope per GPa, is rough."], "caution": "Some of these results are doubtful; see the notes after them.", "structure": {"cell": {"a": 6.296, "b": 7.533, "c": 14.443, "alpha": 94.76, "beta": 97.59, "gamma": 108.23}, "sites": [["N", "2i", 0.3157, 0.2022, 0.7633], ["H", "2i", -0.0144, 0.7358, 0.4826], ["H", "2i", -0.0165, 0.3219, 0.6835], ["H", "2i", 0.0029, 0.2726, 0.859], ["H", "2i", 0.0708, 0.9609, 0.6283], ["H", "2i", 0.1625, 0.5362, 0.6541], ["H", "2i", 0.1977, 0.4511, 0.9447], ["H", "2i", 0.2586, 0.0706, 0.3181], ["H", "2i", 0.2766, 0.6037, 0.437], ["H", "2i", 0.3266, 0.6452, 0.8202], ["H", "2i", 0.3194, 0.2736, 0.6268], ["H", "2i", 0.3421, 0.1875, 0.9076], ["H", "2i", 0.3452, 0.3015, 0.4612], ["H", "2i", 0.3518, 0.8057, 0.2418], ["H", "2i", 0.4741, 0.0199, 0.8143], ["H", "2i", 0.5035, 0.4529, 0.7146], ["H", "2i", 0.5209, 0.4016, 0.879], ["Ni", "1a", 0, 0, 0], ["C", "2i", -0.0064, 0.7255, 0.8718], ["C", "2i", 0.151, 0.7767, 0.5265], ["C", "2i", 0.1496, 0.4317, 0.7029], ["C", "2i", 0.169, 0.3829, 0.8723], ["C", "2i", 0.1726, 0.5224, 0.8025], ["C", "2i", 0.1985, 0.9036, 0.6082], ["C", "2i", 0.3141, 0.7022, 0.5009], ["C", "2i", 0.3347, 0.3423, 0.6981], ["C", "2i", 0.3508, 0.2934, 0.8597], ["C", "2i", 0.425, 0.1144, 0.3617], ["C", "2i", 0.412, 0.9608, 0.6645], ["C", "2i", 0.4738, 0.2438, 0.4424], ["C", "2i", 0.4722, 0.0982, 0.7536], ["O", "2i", 0.0209, 0.407, 0.195], ["S", "2i", 0.2232, 0.1876, 0.1219], ["S", "2i", 0.215, 0.8339, 0.9607]], "relaxed_in": "r²SCAN+rVV10", "starting_structure": "a measured one from the Crystallography Open Database"}, "values": {"gap_slope_with_pressure_meV_per_GPa": -15.7, "gap_slope_with_log_volume_eV": 0.17, "least_direct_gap_slope_with_log_volume_eV": 0.14, "hydrostatic_bulk_modulus_GPa": 10.6}, "ground_state": {"method": "r²SCAN+rVV10", "program": "dft", "energy_above_hull_meV_per_atom": 169, "band_gap_eV": 1.8, "magnetic_order": "none"}, "notes_on_the_results": {"notes": ["With 2% less and more volume (steps of 0.02 in ln V), and the shape and atoms relaxed, the pressure changes by +0.23 and −0.19 GPa, which is a bulk modulus of 10.6 GPa. Each 1% of volume changes a by 0.38%, b by 0.30% and c by 0.26%, and the angles too.", "The r²SCAN+rVV10 gap changes by −3 meV when squeezed and by +3 meV when stretched, so dE/d ln V is 0.17 eV and dE/dP is −15.7 meV per GPa.", "The least direct gap changes by −3 meV when squeezed and by +3 meV when stretched, so its dE/d ln V is 0.14 eV and its dE/dP is −13.1 meV per GPa.", "A slope of under 1 eV in the volume is within the method's error, so even its sign is unsure.", "The remaining notes are on the crystal's structure and ground state.", "Its volume ends 8% smaller than in the measured structure from which it began. The calculation leaves out thermal and zero-point expansion.", "In our tests on crystals of molecules, so narrow a gap in r²SCAN+rVV10 was typically 40 to 50% narrower than HSE06's."]}, "run_times": {"this_property": ["r²SCAN+rVV10 relaxation in a fixed cell, 11 runs (67 atoms, 72 k-points): from 54 s (1 step) to 5.1 min (10 steps) on 16 vCPUs (Intel Xeon), summing to 25 min.", "r²SCAN+rVV10 single point with band energies, 3 runs (67 atoms, 18 k-points, bands at 57 k-points): 23 to 38 s each on 16 vCPUs (Intel Xeon), summing to 91 s.", "Together these used 7.2 vCPU-hours."]}}